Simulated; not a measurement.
{"formula": "Y7Ga2Te2", "space_group": "Imm2", "property": "electric field gradients and quadrupole couplings", "method": {"name": "r²SCAN", "program": "dft", "known_error": "In our tests on 74 crystals, none a known magnet or with a U, 83 quadrupole couplings lay typically 10% from the measured ones, but small ones can be far off, and in four salts with nearly degenerate d orbitals Fe's Mössbauer splittings were mostly 1.6 to 3 times too large."}, "notes": ["The gradients are for atoms at rest. Vzz is the tensor's principal value of largest size. A coupling is the size of eQVzz/h, for the isotope's tabulated quadrupole moment Q (Stone, IAEA, INDC(NDS)-0833, 2021). A site's number counts its element's sites in the structure's order.", "Spin–orbit coupling is left out, which can move the gradients at and beside Te. In our tests it moved some heavy elements' by next to nothing, and Bi's in Bi₂Se₃ by over half.", "The gradients are those of the magnetic state, whose order, uneven filling of the orbitals or slight distortion can give a site a gradient or an asymmetry that the structure's symmetry forbids. Where it makes a site's atoms differ, the largest is given. An NQR line leaves out the hyperfine field of that order, which would split it.", "The remaining notes are on the crystal's structure and ground state.", "r²SCAN can give a metal moments that are too large, or that the real one lacks, and can choose the wrong order."], "values": {"sites": {"Y1": {"Vzz_1e21_V_per_m2": -3.43, "asymmetry": 0.35}, "Y2": {"Vzz_1e21_V_per_m2": -4.03, "asymmetry": 0.2}, "Y3": {"Vzz_1e21_V_per_m2": 6.41, "asymmetry": 0.34}, "Y4": {"Vzz_1e21_V_per_m2": 2.58, "asymmetry": 0.64}, "Ga": {"Vzz_1e21_V_per_m2": -6.25, "asymmetry": 0.24, "Vzz_axis": "along a", "isotope": "69Ga", "quadrupole_coupling_size_MHz": 25.9, "highest_NQR_line_MHz": 13.0}, "Te1": {"Vzz_1e21_V_per_m2": -4.28, "asymmetry": 0.33}, "Te2": {"Vzz_1e21_V_per_m2": 2.44, "asymmetry": 0.57}}}, "structure": {"cell": {"a": 4.27, "b": 15.118, "c": 9.541}, "sites": [["Y", "2a", 0, 0, 0], ["Y", "4d", 0, 0.131, 0.4027], ["Y", "4d", 0, 0.3181, 0.614], ["Y", "4d", 0, 0.3535, 0.2439], ["Ga", "4d", 0, 0.2333, 0.9182], ["Te", "2a", 0, 0, 0.6586], ["Te", "2b", 0, 0.5, 0.7634]], "relaxed_in": "r²SCAN", "starting_structure": "a calculated one from the Alexandria database"}, "ground_state": {"method": "r²SCAN", "program": "dft", "energy_above_hull_meV_per_atom": 1, "magnetic_order": "antiferromagnetic"}, "notes_on_the_results": {"notes": ["By Löwdin's projections, Ga's p orbital along the axis of Vzz holds 0.96 electrons, and the two across it 0.94 each on average. These counts move charge from anions to cations, so they compare only between sites with like neighbours, and to about 0.03 electron. In our tests an imbalance of under 0.2 electron followed the gradient poorly.", "At Y1, Y2, Y3, Y4, Te1 and Te2, a coarser mesh of k-points may change the gradient by up to a quarter, or by 0.04 × 10²¹ V/m² where it is small."]}, "run_times": {"this_property": ["r²SCAN single point with electric field gradients, 2 runs (22 atoms, spin-polarised): 3.8 min (300 k-points) and 4.0 min (144 k-points) on 16 vCPUs (AMD EPYC).", "r²SCAN single point (22 atoms, 144 k-points, spin-polarised): 3.1 min on 16 vCPUs (AMD EPYC).", "Together these used 2.9 vCPU-hours."]}}